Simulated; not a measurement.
{"formula": "Mg2CrWO6", "space_group": "P2_1/c", "property": "Bader charges", "method": {"name": "r²SCAN+U (U = 1 eV on Cr and 3 eV on W), with Bader's analysis of the density", "program": "our DFT code", "known_error": "In our tests on over 100 crystals, our DFT code's and VASP's mean charges of an element differed by 0.01 e in the median, and by about 0.3 e at most, in perchlorates, where our DFT code's match a calculation with all the electrons."}, "notes": ["Sites are numbered by element in the order of the structure's list, and are given only where an element's atoms differ by 0.05 e or more.", "A Bader charge is not an oxidation state: in a salt it's usually smaller, and in an alloy it also counts how the atoms share the space.", "Our own script averages the atoms' charges, and gives any maximum of the density on a bond between two like atoms of a non-metal or metalloid to those atoms.", "The values leave out spin–orbit coupling.", "The remaining notes are on the crystal's structure and ground state.", "The gap in r²SCAN+U may be too narrow, but a U on Mo or W can also open a gap in a crystal that is really a metal.", "The magnetic orders were compared without spin–orbit coupling, which is strong on W, and can change which is lowest.", "r²SCAN+U can choose the wrong magnetic order, or give one to a crystal that really has none."], "caution": "The crystal's structure or ground state is in some doubt; see the notes after the results.", "structure": {"cell": {"a": 5.105, "b": 5.282, "c": 9.049, "beta": 124.13}, "sites": [["Mg", "4e", 0.2484, 0.0482, 0.7476], ["Cr", "2a", 0, 0, 0], ["W", "2d", 0.5, 0, 0.5], ["O", "4e", 0.126, 0.0765, 0.251], ["O", "4e", 0.2436, 0.6781, 0.0609], ["O", "4e", 0.3937, 0.1824, 0.0718]], "relaxed_in": "r²SCAN+U (U = 1 eV on Cr and 3 eV on W)", "starting_structure": "a calculated one from the Alexandria database"}, "values": {"mean_charges_e": {"Mg": 1.77, "Cr": 1.88, "W": 2.87, "O": -1.38}, "charges_of_unlike_sites_e": {"O1": -1.41, "O2": -1.36, "O3": -1.37}, "mean_basin_volumes_Å3": {"Mg": 4.9, "Cr": 7.7, "W": 9.5, "O": 12.3}}, "ground_state": {"method": "r²SCAN+U", "program": "our DFT code", "energy_above_hull_meV_per_atom": 104, "magnetic_order": "ferromagnetic"}, "notes_on_the_results": {"notes": ["The remaining notes are on the crystal's structure and ground state.", "Another structure of this formula, one from the Materials Project in space group P1, lies 22 meV per atom below the crystal.", "The lowest calculated mixture of competing phases rests on the fitted energy of W, with which that metal's compounds are usually off by 0.1 eV for each of its atoms, and seldom by over 0.3. Alloys and other metal-rich compounds of W are left out in r²SCAN+U, and one of them might lower the mixture.", "The gap depends on the magnetic order: on the k-points of the final runs in r²SCAN+U, an order with opposed spins at +6.1 meV per Cr or W atom has a gap about 0.3 eV wider than the given order's."]}, "run_times": {"this_property": ["Our DFT code, r²SCAN+U single point with Bader charges (20 atoms, 200 k-points, spin-polarised): 40 s on 16 vCPUs (AMD EPYC)."]}}